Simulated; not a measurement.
{"formula": "Sc2AgGa3", "space_group": "Pmm2", "property": "plasma frequency and Fermi velocity", "method": {"name": "r²SCAN", "program": "The DFT code and BoltzTraP2 26.3.1", "known_error": "In our tests on 28 metals, its plasma frequencies missed the measured ones by 13% in the median and were mostly too high, most of all in the magnets Fe and FeSn, at 1.7 and 2.6 times the measured."}, "notes": ["BoltzTraP2 interpolated the bands from 318 irreducible k-points. The sums over the Fermi surface are at 300 K, without spin–orbit coupling. The plasma frequency is Drude's, unscreened. All electrons are taken to have one mean free path λ, which isn't calculated. Correlations that make electrons heavier are left out.", "These are the figures of the magnetic order that is given, and can change much with that order."], "caution": "The crystal's structure or ground state is in some doubt; see the notes after the results.", "structure": {"cell": {"a": 3.227, "b": 4.407, "c": 7.589}, "sites": [["Sc", "1a", 0, 0, 0], ["Sc", "1b", 0, 0.5, 0.4801], ["Ag", "1c", 0.5, 0, 0.6597], ["Ga", "1c", 0.5, 0, 0.3241], ["Ga", "1d", 0.5, 0.5, 0.1552], ["Ga", "1d", 0.5, 0.5, 0.8242]], "relaxed_in": "r²SCAN", "starting_structure": "a calculated one, made by putting other elements into a structure from the Materials Project or the Crystallography Open Database and relaxing it with the learned potential PET-OMat"}, "values": {"plasma_frequency_eV": 4.16, "rms_fermi_velocity_1e5_m_per_s": 4.84, "resistivity_times_mean_free_path_1e-16_ohm_m2": 14.9, "lowest_plasma_frequency_eV": 3.43, "highest_plasma_frequency_eV": 4.97, "resistivity_times_mean_free_path_along_best_axis_1e-16_ohm_m2": 11.0, "resistivity_times_mean_free_path_along_worst_axis_1e-16_ohm_m2": 22.7, "spin_polarisation_of_current_percent": -5}, "ground_state": {"method": "r²SCAN", "program": "dft", "energy_above_hull_meV_per_atom": 7, "magnetic_order": "ferromagnetic", "kind_of_order_is_decided_in_this_method": false}, "notes_on_the_results": {"notes": ["The plasma frequency is 4.97 eV along a, 3.93 along b and 3.43 along c, with a root mean square of 4.16.", "The resistivity times λ is 11.0 × 10⁻¹⁶ Ω m² along a, 15.2 along b and 22.7 along c, with a harmonic mean of 14.9.", "The mean plasma frequency is 2.88 eV for the majority spin and 3.01 eV for the minority spin, which add in squares. In these sums the two spins have 0.22 and 0.29 states per eV and atom, with root-mean-square velocities of 5.10 and 4.64 × 10⁵ m/s. With one relaxation time, the current's spin polarisation is 5%, in favour of the minority spin.", "The remaining notes are on the crystal's structure and ground state.", "The crystal lies 7 meV per atom above another structure of this formula, one built by analogy with a form of Y₂AgGa₃, in space group P3m1.", "DFT often gives a metal weak moments that the real one lacks, so this one's may not be real."]}, "run_times": {"this_property": ["r²SCAN single point with band energies, 3 runs (6 atoms, 840 k-points, spin-polarised): from 21 s (bands at 318 k-points) to 37 s (bands at 320 k-points) on 16 vCPUs (AMD EPYC), summing to 84 s.", "BoltzTraP2, band interpolation and Boltzmann transport, 2 runs (6 atoms, 8 bands): 14 s (135 irreducible k-points) and 16 s (318 irreducible k-points) on 4 vCPUs (AMD EPYC).", "Together these used 24 vCPU-minutes."]}}